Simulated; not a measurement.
{"formula": "HfCoAl", "space_group": "P-62m", "property": "magnetic ordering temperature, exchange couplings and magnons", "method": {"name": "r²SCAN linear response, with a classical Monte Carlo", "program": "The DFT code and UppASD 6.0.2"}, "notes": ["The spins are turned slightly, with all the electrons free to relax, and the energy is mapped on E = −Σ J e·e over pairs of unit vectors, so a positive J favours parallel spins.", "The model leaves out anisotropy, which can hold a collinear order against a small gain.", "The Curie–Weiss temperature is much rougher than an ordering temperature, and can have the wrong sign where couplings compete.", "A coupling's neighbours are the number of such pairs that an atom of its first site has, on average.", "An element's sites are numbered as they come in the structure.", "The values leave out spin–orbit coupling.", "The remaining notes are on the crystal's structure and ground state.", "r²SCAN puts the magnetic metals Cr, Fe and Co too low in energy beside many of their compounds, so one that has been made can seem unstable, most of all where that element is among its competing phases.", "r²SCAN can give a metal moments that are too large, or that the real one lacks, and can choose the wrong order."], "caution": "Some of these results are doubtful; see the notes after them.", "values": {"curie_temperature_K": null, "mean_field_temperature_K": null, "curie_weiss_temperature_K": 203, "model_keeps_the_order": false, "magnon_bandwidth_meV": null, "mean_spins_with_what_they_induce_μB": {"Co1": 0.83, "Co2": 0.5}, "chief_couplings": [{"pair": "Co1–Co1", "distance_Å": 3.26, "neighbours": 2, "spins": "parallel", "J_meV": 38.0}, {"pair": "Co2–Co2", "distance_Å": 3.26, "neighbours": 2, "spins": "parallel", "J_meV": 22.3}, {"pair": "Co2–Co2", "distance_Å": 4.04, "neighbours": 3, "spins": "opposed", "J_meV": -9.7}, {"pair": "Co2–Co2", "distance_Å": 5.19, "neighbours": 6, "spins": "opposed", "J_meV": -2.2}, {"pair": "Co2–Co2", "distance_Å": 6.52, "neighbours": 2, "spins": "parallel", "J_meV": 11.3}, {"pair": "Co2–Co2", "distance_Å": 9.78, "neighbours": 1, "spins": "parallel", "J_meV": 2.2}, {"pair": "Co2–Co2", "distance_Å": 9.78, "neighbours": 1, "spins": "parallel", "J_meV": 1.1}, {"pair": "Co1–Co2", "distance_Å": 4.35, "neighbours": 12, "spins": "half opposed", "J_meV": -2.0}]}, "structure": {"cell": {"a": 6.993, "c": 3.258}, "sites": [["Hf", "3f", 0.405, 0, 0], ["Co", "1a", 0, 0, 0], ["Co", "2d", "1/3", "2/3", 0.5], ["Al", "3g", 0.743, 0, 0.5]], "relaxed_in": "r²SCAN", "starting_structure": "a calculated one from the Open Quantum Materials Database"}, "ground_state": {"method": "r²SCAN", "program": "dft", "energy_above_hull_meV_per_atom": 11, "magnetic_order": "ferrimagnetic", "kind_of_order_is_decided_in_this_method": false}, "notes_on_the_results": {"notes": ["In this calculation it is a metal.", "All of one atom's couplings add up to: Co1 +88.9, Co2 +115 meV. In such a sum each counts as positive where it favours this order. The model fades them out between 12 and 24 Å, and each sum is of the faded ones, though the chief couplings are given whole. Pairs that the crystal's symmetry relates have different couplings in this order, which no Heisenberg model on a rigid lattice would give. The couplings are therefore averaged for all but the magnons, and then add up to: Co1 +84.4, Co2 +113 meV. In the model, parallel spins lie 33 meV per spin above this order, with the structure held.", "Cooled in UppASD, the model ends in a spiral or canted state, 0.10 meV per spin below this order. That gain is 0.2% of the cooled state's energy. In that state the Co1–Co2 pairs at 4.35 Å that are parallel in this order have a mean cosine of −0.05, and the Co1–Co2 pairs at 4.35 Å that are opposed in this order have a mean cosine of −0.07.", "In a classical Monte Carlo (UppASD) the cooled state orders at 317 K, against 438 K in mean field. Since that state isn't the collinear order that was calculated, neither of its temperatures is given as a value. Couplings from small turns may not hold so far from the calculated order, so they suggest only that turning some spins would lower it. Moments this small change their size as they turn, which the model leaves out, so the temperatures may be wrong by a factor of two or more. In a ferrimagnet the Curie–Weiss temperature describes only the susceptibility far above the transition, and says little about the transition itself.", "The response is on a k-mesh of 735 points, with a smearing of 0.1 eV.", "A metal's distant couplings converge slowly. In our test on 142 metals of up to 16 atoms, by the force theorem, a k-mesh 1.5 times as fine, with the couplings faded out by 36 Å, changed the mean-field temperature by a median 1%. It changed those stiffnesses and magnon speeds that we would give as values by a median 3%, and one in ten by over 14%, and it reversed the order's stability against small turns in 9 of the metals.", "The remaining notes are on the crystal's structure and ground state.", "The magnetic order is undecided, since most of the net moment is that of Co spins, alone or in chains or layers, on which the other spins' couplings largely cancel, and no order was obtained that differs only in that these alternate."]}, "run_times": {"this_property": ["r²SCAN single point (9 atoms, 128 k-points, spin-polarised, light settings): 16 s on 4 vCPUs (AMD EPYC).", "r²SCAN single point with exchange couplings (9 atoms, 735 k-points, spin-polarised): 10 min on 8 vCPUs (Intel Xeon).", "UppASD, classical Heisenberg Monte Carlo temperature scan with the model's ground state and spin waves (3 spins and 1,869 couplings per cell, supercells of some thousands of spins): 4.8 min on 4 vCPUs (AMD EPYC).", "Together these used 1.7 vCPU-hours."]}}